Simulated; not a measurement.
{"formula": "CrHfTe4", "space_group": "P2/m", "property": "orbital make-up of the electronic states", "method": {"name": "r²SCAN+rVV10, with Löwdin's projections of the states", "program": "our DFT code", "known_error": "In our tests on 61 crystals, our DFT code and VASP agreed within 0.05 eV on a centre and 1 point on a share nine times in ten, but another choice of orbitals often changes a share by 10 to 60% of itself, and typically moves a centre by 0.1 eV, or by 0.3 for an early metal's d and 0.7 for a metal's p."}, "notes": ["Our DFT code projects the states on free atoms' orbitals, made orthogonal by Löwdin's method, and our own script averages over energy, so counts and shares are approximate.", "A shell's centre is the mean energy of the middle 80% of its filled states, over all its element's atoms, and its marks are the means around their 10% and 90% points. Its count includes its share of the bonds, so a formally empty shell has one too.", "Energies are from the Fermi level, and states are counted down to −17 eV. A shell may have gaps between its marks, so its centre is a mean and needn't be a level. Weight in a distant band can pull a mark far out, and the centre too.", "Densities of states are of both spins, and are converged to about 5%, except beside narrow peaks and in dips. Those at the Fermi level are averaged over about 0.1 eV, so beside a steep edge they take in its tail.", "The rest of the states lies in shells that aren't named, such as most elements' outer s, or in no orbital, as between the atoms. Most metals' empty p shells aren't projected on, so their neighbours' counts and shares take in part of that weight.", "These states are calculated without spin–orbit coupling, which would split Hf 5d and Te 5p.", "The remaining notes are on the crystal's structure and ground state.", "r²SCAN+rVV10 can give a metal moments that are too large, or that the real one lacks, and can choose the wrong order."], "caution": "The crystal's structure or ground state is in some doubt; see the notes after the results.", "values": {"filled_shells": {"Cr 3d": {"electrons_per_atom": 4.9, "centre_eV": -1.91, "lower_mark_eV": -3.9, "upper_mark_eV": -0.9}, "Hf 5d": {"electrons_per_atom": 2.9, "centre_eV": null, "lower_mark_eV": null, "upper_mark_eV": -1.0}, "Te 5s": {"electrons_per_atom": 1.8, "centre_eV": -10.85, "lower_mark_eV": -11.7, "upper_mark_eV": -7.7}, "Te 5p": {"electrons_per_atom": 4.3, "centre_eV": -2.44, "lower_mark_eV": -4.3, "upper_mark_eV": -0.7}}, "states_at_the_fermi_level_per_eV_per_atom": 0.36, "mean_states_per_eV_per_atom_in_ranges_from_the_fermi_level": {"−1.5 to 0 eV": 0.84, "−0.3 to 0 eV": 0.43, "0 to 0.3 eV": 0.3, "0 to 1.5 eV": 0.28}, "shares_at_the_fermi_level_percent": {"Te 5p": 75, "Cr 3d": 13, "Hf 5d": 9, "Te 5s": 1, "the rest": 3}, "states_at_the_fermi_level_per_eV_per_atom_of_its_element": {"Cr 3d": 0.27, "Hf 5d": 0.18, "Te 5s": 0.007, "Te 5p": 0.4}}, "structure": {"cell": {"a": 6.657, "b": 3.909, "c": 6.564, "beta": 90.5}, "sites": [["Cr", "1a", 0, 0, 0], ["Hf", "1e", 0.5, 0.5, 0], ["Te", "2m", 0.3222, 0, 0.7358], ["Te", "2n", 0.1532, 0.5, 0.2487]], "relaxed_in": "r²SCAN+rVV10", "starting_structure": "a calculated one, made by putting other elements into a structure from the Materials Project or the Crystallography Open Database and relaxing it with the learned potential PET-OMat"}, "ground_state": {"method": "r²SCAN+rVV10", "program": "our DFT code", "energy_above_hull_meV_per_atom": 31, "magnetic_order": "ferromagnetic", "kind_of_order_is_decided_in_this_method": false}, "notes_on_the_results": {"notes": ["Part of Hf 5d lies far down, among the s bands, which pull its lower mark down to −8.7 eV, and can pull its centre too, which comes out at −2.84 eV, so neither is given as a value.", "Within 1.5 eV of the Fermi level the density of states, per eV and atom and averaged over about 0.1 eV, is highest (1.47) at −1.40 eV. It stays above half of that from −2.88 to −0.78 eV, which reaches beyond those 1.5 eV. Within 1.5 eV of the Fermi level it is lowest (0.057) at +0.80 eV.", "The remaining notes are on the crystal's structure and ground state.", "The magnetic order is undecided, since the lowest states are too close to rank with confidence."]}, "run_times": {"this_property": ["Our DFT code, r²SCAN+rVV10 single point with density of states (6 atoms, 324 k-points, 1,700-point k-mesh for the density of states, spin-polarised): 81 s on 16 vCPUs (AMD EPYC)."]}}